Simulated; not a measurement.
{"formula": "CaNiAs2", "space_group": "I-4m2", "property": "Bader charges", "method": {"name": "r²SCAN, with Bader's analysis of the density", "program": "our DFT code", "known_error": "In our tests on over 100 crystals, our DFT code's and VASP's mean charges of an element differed by 0.01 e in the median, and by about 0.3 e at most, in perchlorates, where our DFT code's match a calculation with all the electrons."}, "notes": ["A Bader charge is not an oxidation state: in a salt it's usually smaller, and in an alloy it also counts how the atoms share the space.", "Our own script averages the atoms' charges, and gives any maximum of the density on a bond between two like atoms of a non-metal or metalloid to those atoms.", "Electrons between the atoms, as in an electride, count as an atom's unless the density has a maximum there."], "values": {"mean_charges_e": {"Ca": 1.41, "Ni": -0.12, "As": -0.64}, "mean_basin_volumes_Å3": {"Ca": 13.3, "Ni": 14.5, "As": 24.8}}, "structure": {"cell": {"a": 4.006, "c": 9.632}, "sites": [["Ca", "2a", 0, 0, 0], ["Ni", "2c", 0, 0.5, 0.25], ["As", "4e", 0, 0, 0.3686]], "relaxed_in": "r²SCAN", "starting_structure": "a calculated one from the Alexandria database"}, "ground_state": {"method": "r²SCAN", "program": "our DFT code", "energy_above_hull_meV_per_atom": 56, "magnetic_order": "none"}, "notes_on_the_results": {"notes": ["The remaining notes are on the crystal's structure and ground state.", "Another structure of this formula, one from Alexandria in space group Cmcm, lies 17 meV per atom below the crystal."]}, "run_times": {"this_property": ["Our DFT code, r²SCAN single point with Bader charges (4 atoms, 3,087 k-points): 43 s on 4 vCPUs (Intel Xeon)."]}}